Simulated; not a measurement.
{"formula": "Y4C2TeSe", "space_group": "P-6m2", "property": "Bader charges", "method": {"name": "r²SCAN, with Bader's analysis of the density", "program": "our DFT code", "known_error": "In our tests on over 100 crystals, our DFT code's and VASP's mean charges of an element differed by 0.01 e in the median, and by about 0.3 e at most, in perchlorates, where our DFT code's match a calculation with all the electrons."}, "notes": ["Sites are numbered by element in the order of the structure's list, and are given only where an element's atoms differ by 0.05 e or more.", "A Bader charge is not an oxidation state: in a salt it's usually smaller, and in an alloy it also counts how the atoms share the space.", "Our own script averages the atoms' charges, and gives any maximum of the density on a bond between two like atoms of a non-metal or metalloid to those atoms.", "Electrons between the atoms, as in an electride, count as an atom's unless the density has a maximum there.", "The values leave out spin–orbit coupling."], "values": {"mean_charges_e": {"Y": 1.83, "C": -2.31, "Te": -1.3, "Se": -1.42}, "charges_of_unlike_sites_e": {"Y1": 1.86, "Y2": 1.81}, "mean_basin_volumes_Å3": {"Y": 14.9, "C": 22.2, "Te": 35.9, "Se": 30.8}}, "structure": {"cell": {"a": 3.806, "c": 13.626}, "sites": [["Y", "2g", 0, 0, 0.3554], ["Y", "2h", "1/3", "2/3", 0.1618], ["C", "2i", "2/3", "1/3", 0.258], ["Te", "1a", 0, 0, 0], ["Se", "1d", "1/3", "2/3", 0.5]], "relaxed_in": "r²SCAN", "starting_structure": "a calculated one from the Open Quantum Materials Database"}, "ground_state": {"method": "r²SCAN", "program": "our DFT code", "energy_above_hull_meV_per_atom": 10, "magnetic_order": "none"}, "run_times": {"this_property": ["Our DFT code, r²SCAN single point with Bader charges (8 atoms, 676 k-points): 20 s on 4 vCPUs (AMD EPYC)."]}}